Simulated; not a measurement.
{"property": "capture of carriers at a defect's level", "host": "wurtzite AlN", "formula": "AlN", "space_group": "P6_3mc", "defect": "Ga on a site of Al next to an interstitial H", "symbol": "Ga_Al–H_i", "level": "(+1/0)", "method": "Every value is calculated by DFT, and not measured, in our plane-wave PAW DFT code. Each is under its method's name: the screened hybrid HSE06; DD-r²SCAN, which is r²SCAN with a share of 1/ε∞ = 0.236 of unscreened exact exchange; the middle-range hybrid HISS; or plain r²SCAN, whose gap is too narrow. The cell has 160 sites, on r²SCAN's lattice, with one mean-value k-point and smooth cutoffs centred on 480 eV (HSE06 and HISS) and 510 eV (DD-r²SCAN and r²SCAN). Each charge's start came from a search of many sites, shapes and spins in r²SCAN and HSE06, on an earlier build. HSE06 relaxed those starts. To find two states that a downhill path joins, one charge's structure is then given the other charge and relaxed. Each method relaxed both states at those spins, and followed each along the line through the minima, with closed shells kept unpolarised. Lower electronic states were searched for at both minima's structures, and not at the other points. The points take a looser SCF tolerance than the default, which moved a test's energy by under 0.2 meV. Where the carrier leaves its orbital on the defect, the difference of the two curves is extended as a straight line. Levels have Kumagai and Oba's correction (Phys. Rev. B 89, 195205), and count from that method's own band edges. The ions beyond the cell are added, as a second vibration that a point charge displaces, to the relaxation energies, Huang–Rhys factors, light, barriers and cross-sections. Cross-sections follow Alkauskas, Yan and Van de Walle (Phys. Rev. B 90, 075202), on each method's anharmonic curves. All take HSE06's electron–phonon coupling with the bands within 26 meV of the edge, uncorrected for the cell's charge, and a point charge's Sommerfeld factor at HSE06's harmonic mean mass. That analysis is by our own code. There is no spin–orbit coupling, dispersion term, vibrational entropy or narrowing of the gap by vibrations.", "lab_check": {"result": "This kind missed most of the marks that were set before it was compared with measurements. Only its levels passed. The figures are HSE06's, mostly for Si, Ge and GaN, and no gate oxide or silicon nitride was checked.", "levels": "Passed in HSE06 and DD-r²SCAN, and missed in the other two. 55 of 57 were found, and missed by 0.13 eV on average (10% of the gap), and by up to 0.67. DD-r²SCAN's missed by 0.13, HISS's by 0.18 and r²SCAN's by 0.28. Differences within a host missed by 0.14 eV, which is 90% of their mean size, though those over 0.2 eV had the right sign in 93% of pairs. The only three in oxides (Ga₂O₃ and ZnO) were all about 0.4 eV too shallow (34 to 71% of their depth). HSE06's gaps of GaN and AlN are 8% too narrow, and the other hybrids' 5 to 16% too wide. Oxides' gaps may be further off.", "relaxation_energies": "Missed. 20 were too large by 0.17 eV on average (53% of the measured mean), as an offset and not a factor, and the other hybrids' were larger still. In GaN about 0.07 eV of that comes from how the measured ones are defined. Changes within a host were good to 28%, and those over 0.1 eV had the right sign in 96% of pairs. Ten phonon energies were 37% too low, largely as they leave out the ions beyond the cell.", "light": "Missed. All 16 energies were too low, by 0.45 eV on average (17%; DD-r²SCAN's missed by 12% and HISS's by 11%) and by up to 1.3 in ZnO, though changes over 0.2 eV within a host all had the right sign. Ten widths in GaN were within 11% on average, but their order was unreliable.", "cross_sections": "Missed badly. 30 of 44 got a value. The 16 that release under three times their relaxation energy were off by a median factor of 10, and by up to 10⁵. The other 14 were off by a median factor of about 6,000, and by up to 10¹⁰ or more, nearly all too low, as were all 7 at attractive centres.", "barriers": "Missed. The cross-sections' own had a value for only 11, which missed by 0.02 eV on average, or as much as their size. Of the 16 classical barriers on the curves, 8 were under 0.1 eV, and the rest were 0.12 to 2.3 eV. So a high barrier or a small cross-section here doesn't show that the real capture is slow."}, "known_error": "A random sample, of 69 levels of 25 defects, was repeated in HSE06 in a cell about twice as large, at one k-point. In gaps over 2 eV the levels moved by 0.3% of the gap on average, the relaxation energies by 1.5% of their mean and the barriers by 5% of theirs. In narrower gaps those were 1.3%, 7% and 27%, the last mostly in a few cases. Cross-sections typically moved under twofold, but at worst by over 10⁵ (in Ge). By the later, fuller set of those repeats, about one in nine distances between the minima, and one in seven Huang–Rhys factors, moved by 10% or more. Searching 26 crossings in all coordinates changed their barriers by about 20% of their mean, and lowered 5 by over 0.1 eV. In a small cell, VASP's HSE06 repeated 172 sums of the two relaxation energies to 0.3% of their mean in the wider gaps, and to 0.5% in the narrower. In one more it ended in another electronic state, and was 55% higher. A barrier that rests on an extended curve is rough. Searching 61 defects again, with three times the random moves, found a lower state at 7 of their 183 stable charges (4%).", "definitions": "Q is the mass-weighted distance along the straight line from the higher charge's minimum (x = 0) to the lower's (x = 1). A charge's relaxation energy is its energy at the other's structure above its own minimum. Its phonon energy is from the cell's curvature along Q about that minimum, and its Huang–Rhys factor counts the phonons in its relaxation. A barrier on the curves is the least classical energy at which the two states meet, with the carrier at its band's edge. Tunnelling or a crossing off the line can make a real activation energy far lower, and a repulsive centre's field adds to it. Marcus's is (released − λ)²/4λ, for the mean relaxation energy λ, where the two are within twofold. A capture is inverted if it releases more than the final charge's relaxation energy. Light's energies are vertical ones, between the level and that band's edge. They're given where they lie in the gap and both charges keep the carrier on the defect, and don't show that it glows. A width is at half height, for a Gaussian. It takes one vibration along the line for all those in the cell, and so is narrower than they would give wherever soft and stiff ones both take part. A cross-section is for direct capture by many phonons alone, into one final structure, and is the coefficient over √(3kT/m), with the density-of-states mass. It leaves out capture through excited or hydrogen-like states, other vibrations, Auger capture and light, so a real one can be far larger. The carrier is taken to be in its band, though many oxides trap holes by themselves. A host's atom between the sites, with an empty site beside it, has sometimes just swung aside by about 1 Å, with its bonds whole. A small v is a vacancy.", "notes_with_values_in_HSE06_unless_they_name_another_method": ["Some of these results are doubtful; see the notes after them."], "band_gap_eV": {"HSE06": 5.59, "DD-r²SCAN": 6.65, "HISS": 6.62, "r²SCAN": 4.91}, "level_above_valence_band_eV": {"HSE06": 3.93, "DD-r²SCAN": 4.41, "HISS": 4.54, "r²SCAN": 3.23}, "distance_between_the_minima_u½Å": {"HSE06": 1.94, "DD-r²SCAN": 1.92, "HISS": 1.92, "r²SCAN": 1.97}, "longest_move_of_an_atom_Å": {"HSE06": 1.0, "DD-r²SCAN": 1.02, "HISS": 1.0, "r²SCAN": 1.05}, "part_of_each_relaxation_energy_from_ions_beyond_the_cell_eV": 0.2, "states": [{"charge": 1, "net_spin_μB": 0, "structure_in_HSE06": "One Ga lies on a 4-fold site of Al, with 4 N at 1.93 to 1.95 Å. One H lies between the sites, with 1 N at 1.03 Å. Those two atoms are 2.67 Å apart.", "relaxation_energy_eV": {"HSE06": 3.57, "DD-r²SCAN": 3.78, "HISS": 4.07, "r²SCAN": 3.24}, "phonon_energy_meV": {"HSE06": 221, "DD-r²SCAN": 231, "HISS": 237, "r²SCAN": 218}, "Huang_Rhys_factor": {"HSE06": 17.0, "DD-r²SCAN": 17.0, "HISS": 18.0, "r²SCAN": 16.0}}, {"charge": 0, "net_spin_μB": 1, "structure_in_HSE06": "One Ga lies on a 4-fold site of Al, with 4 N at 1.94 to 1.95 Å and 1 H at 2.46 Å. One H lies between the sites, with 3 Al at 1.96 to 1.97 Å and 6 N at 2.11 to 2.33 Å. Those two atoms are 2.46 Å apart.", "relaxation_is_a_rough_one_from_an_extended_curve_in": "HSE06, DD-r²SCAN, HISS and r²SCAN", "relaxation_energy_eV": {"HSE06": 2.6, "DD-r²SCAN": 2.59, "HISS": 2.59, "r²SCAN": 2.67}, "phonon_energy_meV": {"HSE06": 69, "DD-r²SCAN": 69, "HISS": 72, "r²SCAN": 68}, "Huang_Rhys_factor": {"HSE06": 36.0, "DD-r²SCAN": 36.0, "HISS": 35.0, "r²SCAN": 38.0}}], "electron_capture": {"reaction": "Ga_Al–H_i(+1) + e⁻ → Ga_Al–H_i(0)", "centre": "attractive", "energy_released_eV": {"HSE06": 1.66, "DD-r²SCAN": 2.24, "HISS": 2.08, "r²SCAN": 1.68}, "barrier_rests_on_an_extended_curve_in": "HSE06, DD-r²SCAN, HISS and r²SCAN", "barrier_on_the_curves_eV": {"DD-r²SCAN": 0.04, "HISS": 0.08}, "Marcus's_barrier_eV": {"HSE06": 0.16, "DD-r²SCAN": 0.07, "HISS": 0.12, "r²SCAN": 0.14}, "absorbed_light_that_frees_the_carrier_eV": {"HSE06": 5.23, "DD-r²SCAN": 6.02, "HISS": 6.15}, "doubts_on_the_cross_section": "An attractive centre often captures much faster through its hydrogen-like states.", "direct_multiphonon_cross_section_at_300_K_cm²": {"HSE06": 6.5e-15, "DD-r²SCAN": 1.1e-13, "HISS": 6.2e-14, "r²SCAN": 5.2e-15}, "its_range_among_the_hybrids_in_decades": 1.2, "in_HSE06": {"coupling_eV_per_u½Å": 0.074, "coupling_taken_at": "Ga_Al–H_i(0)", "Sommerfeld_factor_at_300_K": 11.0, "coefficient_at_300_K_cm³_per_s": 1.4e-07, "cross_section_cm²": {"150 K": 1.3e-14, "450 K": 4.8e-15}, "its_activation_energy_near_300_K_eV": -0.02}}, "hole_capture": {"reaction": "Ga_Al–H_i(0) + h⁺ → Ga_Al–H_i(+1)", "centre": "neutral", "energy_released_eV": {"HSE06": 3.93, "DD-r²SCAN": 4.41, "HISS": 4.54, "r²SCAN": 3.23}, "barrier_on_the_curves_eV": {"HSE06": 0.08, "DD-r²SCAN": "not found, as the level stops moving", "r²SCAN": 0.0}, "Marcus's_barrier_eV": {"HSE06": 0.06, "DD-r²SCAN": 0.12, "HISS": 0.11, "r²SCAN": 0.01}, "emitted_light_eV": {"HSE06": 0.37, "DD-r²SCAN": 0.63, "HISS": 0.47}, "doubts_on_the_cross_section": "In HSE06 and HISS the curves cross close to the minimum at which the coupling was taken, where a coupling that is linear in the move vanishes, so the cross-section may be off tenfold or more, mostly by being too small.", "direct_multiphonon_cross_section_at_300_K_cm²": {"HSE06": 3.7e-17, "HISS": 1.9e-17}, "its_range_among_the_hybrids_in_decades": 0.3, "in_HSE06": {"coupling_eV_per_u½Å": 0.034, "coupling_taken_at": "Ga_Al–H_i(0)", "Sommerfeld_factor_at_300_K": 1.0, "coefficient_at_300_K_cm³_per_s": 3.4e-10, "cross_section_cm²": {"150 K": 4.6e-17, "450 K": 3.7e-17}, "its_activation_energy_near_300_K_eV": 0.0}}, "agreement_between_methods": {"the_level_lies": {"in the gap's upper half": "HSE06, DD-r²SCAN, HISS and r²SCAN"}, "the_lower_barrier_on_the_curves_is": {"the hole's": "HSE06 and r²SCAN", "the electron's": "HISS"}, "the_electron's_capture_is": {"not inverted": "HSE06, DD-r²SCAN, HISS and r²SCAN"}, "the_hole's_capture_is": {"inverted": "HSE06, DD-r²SCAN and HISS", "not inverted": "r²SCAN"}, "range_of_λ_among_the_hybrids_as_percent_of_its_mean": 8}, "atoms_in_HSE06": {"orbital_that_takes_the_carrier": "By Löwdin's projections at x = 0.44 and one k-point, which can make like atoms differ, it has 39% on H1 (mostly s), 20% on N1 (mostly p) and 5% on Al6 (mostly p), and 3% on the half of the atoms that is furthest from the defect.", "bonds_and_near_distances_that_change_most_Å_from_+1_to_0": ["N1–H1 1.033 → 2.107", "N1–Al6 2.025 → 1.885", "N1–Al1 2.004 → 1.897", "N1–Al2 2.003 → 1.896", "Al3–N1 2.027 → 1.926", "Al3–N9 1.840 → 1.894"], "columns": "atom | place at x = 0, in Å from the defect's middle | move to x = 1, in Å | moments at x = 0 and 1, in μB | Bader charges likewise", "nearest_atoms": ["Ga1 | 1.08 -0.62 0.48 | 0.00 0.00 0.00 | 0.00 0.01 | 1.68 1.68", "H1 | -1.08 0.62 -0.48 | 0.60 -0.35 -0.72 | 0.00 0.33 | 0.37 -0.22", "N1 | -1.94 1.12 -0.18 | -0.10 0.06 0.07 | 0.00 0.07 | -2.13 -2.44", "N2 | 2.66 -1.53 -0.15 | 0.01 -0.01 0.00 | 0.00 0.00 | -2.27 -2.28", "N3 | 1.07 -0.62 2.42 | 0.01 -0.01 0.00 | 0.00 0.00 | -2.28 -2.29", "N4 | -0.53 -1.52 -0.15 | 0.02 -0.03 0.02 | 0.00 0.06 | -2.28 -2.25", "N5 | 1.06 1.23 -0.15 | 0.03 0.00 0.02 | 0.00 0.06 | -2.28 -2.25", "Al1 | -2.09 -0.75 0.53 | 0.05 0.12 -0.06 | 0.00 0.01 | 2.48 2.48", "Al2 | -0.40 2.19 0.53 | -0.09 -0.10 -0.06 | 0.00 0.01 | 2.48 2.48", "Al3 | -2.06 1.19 -2.20 | 0.04 -0.03 0.16 | 0.00 0.05 | 2.48 2.48", "N6 | -2.04 -0.62 -2.64 | -0.01 -0.01 -0.01 | 0.00 0.05 | -2.48 -2.46", "N7 | -0.48 2.08 -2.64 | 0.00 0.02 -0.01 | 0.00 0.05 | -2.48 -2.45", "Al4 | -0.48 -1.53 -2.06 | 0.00 0.02 0.01 | 0.00 0.05 | 2.48 2.48", "Al5 | 1.08 1.18 -2.06 | -0.02 -0.01 0.01 | 0.00 0.05 | 2.48 2.48", "Al6 | -3.60 2.08 0.46 | 0.01 0.00 0.01 | 0.00 0.01 | 2.49 2.48", "N8 | 1.07 -0.62 -2.62 | 0.03 -0.02 -0.03 | 0.00 0.06 | -2.48 -2.45", "N9 | -3.61 2.08 -2.64 | 0.03 -0.02 0.02 | 0.00 0.00 | -2.48 -2.48"]}, "curves_in_HSE06": {"columns": "x | Q in u½Å | the cell's energy in eV above its own minimum, of Ga_Al–H_i(+1) | of Ga_Al–H_i(0). Brackets mark a point that the curve leaves out, as one charge's electrons are changing their state there or before it, and a dash one that wasn't obtained.", "points": ["-0.28 | -0.54 | 2.645 | (4.645)", "-0.22 | -0.42 | 1.441 | (3.441)", "-0.15 | -0.30 | 0.632 | (2.629)", "-0.10 | -0.19 | 0.239 | (2.230)", "0.00 | 0.00 | 0.000 | (1.929)", "0.11 | 0.22 | 0.194 | (1.674)", "0.22 | 0.43 | 0.627 | 1.336", "0.33 | 0.65 | 1.145 | 0.988", "0.44 | 0.86 | 1.662 | 0.677", "0.56 | 1.08 | 2.134 | 0.425", "0.67 | 1.29 | 2.540 | 0.236", "0.78 | 1.51 | 2.876 | 0.104", "0.89 | 1.73 | 3.149 | 0.026", "1.00 | 1.94 | 3.369 | 0.000", "1.26 | 2.44 | 3.770 | 0.147", "1.52 | 2.95 | 4.168 | 0.607", "1.78 | 3.46 | (4.589) | 1.406", "2.06 | 3.99 | (4.870) | 2.581"]}, "host_crystal": {"primitive_cell_Å": ["3.1071 0.0000 0.0000", "-1.5536 2.6908 0.0000", "0.0000 0.0000 4.9789"], "supercell_matrix": [[-4, 0, 0], [1, -2, 2], [2, 5, 0]], "nearest_image_Å": 12.4, "means_over_directions_in_r²SCAN": {"optical_permittivity": 4.24, "static_permittivity": 8.23, "mean_longitudinal_optical_phonon_meV": 113}, "masses_of_one_band_and_valley_in_HSE06": {"electron": {"density_of_states": 0.3, "harmonic_mean": 0.3}, "hole": {"density_of_states": 1.6, "harmonic_mean": 0.64}}}, "notes_on_the_results": {"notes_with_values_in_HSE06_unless_they_name_another_method": ["This Ga_Al–H_i(+1) lies 0.12 eV above the lowest that was found at that charge, and so is metastable. The level between the two charges' lowest states is at 4.05 eV from the valence band's edge.", "Ga_Al–H_i(0) is never the lowest charge (a negative U), by at least 0.85 eV: +1 and -1 are equal at 3.21 eV from the valence band's edge.", "In HSE06 the curves leave out one or more points at or between the minima, from where the energy or slope breaks from their trend, so barriers beyond that are less sure.", "In HSE06, DD-r²SCAN, HISS and r²SCAN an atom moves by over 0.6 Å, so one straight vibration describes the change only roughly.", "In DD-r²SCAN the level stops moving along the line before it reaches the valence band. An excited state, which an extended curve may follow, or other motions could still take it there, so this doesn't show that holes are captured slowly."]}, "run_times": ["HSE06 relaxation and search for lower electronic states in our DFT code, 4 runs (161 atoms): 19 to 25 s each on one H100.", "HSE06 in our DFT code: both charges' relaxations, the points of both curves, and the searches for lower electronic states (161 atoms): 195 s on one H100.", "HSE06 relaxation of the perfect supercell, and band edges in the primitive cell, in our DFT code (160 atoms): 16 s on one H200.", "HSE06 electron–phonon couplings with the band edges in our DFT code (161 atoms): 59 s on one H100.", "DD-r²SCAN in our DFT code: both charges' relaxations, the points of both curves, and the searches for lower electronic states (161 atoms): 177 s on one H100.", "DD-r²SCAN relaxation of the perfect supercell, and band edges in the primitive cell, in our DFT code (160 atoms): 17 s on one H200.", "HISS in our DFT code: both charges' relaxations, the points of both curves, and the searches for lower electronic states (161 atoms): 211 s on one H100.", "HISS relaxation of the perfect supercell, and band edges in the primitive cell, in our DFT code (160 atoms): 34 s on one H200.", "r²SCAN in our DFT code: both charges' relaxations, the points of both curves, and the searches for lower electronic states (161 atoms): 595 s on 32 vCPUs (AMD EPYC 9755).", "r²SCAN relaxation of the perfect supercell, and band edges in the primitive cell, in our DFT code (160 atoms): 12 s on one H200."]}